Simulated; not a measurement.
{"formula": "CsBiCdTe3", "space_group": "Cmcm", "property": "Bader charges", "method": {"name": "r²SCAN+rVV10, with Bader's analysis of the density", "program": "our DFT code", "known_error": "In our tests on over 100 crystals, our DFT code's and VASP's mean charges of an element differed by 0.01 e in the median, and by about 0.3 e at most, in perchlorates, where our DFT code's match a calculation with all the electrons."}, "notes": ["A Bader charge is not an oxidation state: in a salt it's usually smaller, and in an alloy it also counts how the atoms share the space.", "Our own script averages the atoms' charges, and gives any maximum of the density on a bond between two like atoms of a non-metal or metalloid to those atoms.", "The values leave out spin–orbit coupling.", "The remaining notes are on the crystal's structure and ground state.", "The ground state's two gaps alone don't show whether spin–orbit coupling has inverted the bands.", "Without spin–orbit coupling, the gap in r²SCAN+rVV10 of a compound of Pb, Bi or Po can be far wider than the real one, as it is in PbTe and Bi₂Te₃.", "With spin–orbit coupling a gap in r²SCAN+rVV10 is usually too narrow, unless the bands are inverted, so it needn't be nearer the real one than the gap without."], "values": {"mean_charges_e": {"Cs": 0.78, "Bi": 0.87, "Cd": 0.52, "Te": -0.72}, "mean_basin_volumes_Å3": {"Cs": 39.4, "Bi": 26.1, "Cd": 22.5, "Te": 45.9}}, "structure": {"cell": {"a": 4.581, "b": 16.568, "c": 11.889}, "sites": [["Cs", "4c", 0, 0.2528, 0.25], ["Bi", "4a", 0, 0, 0], ["Cd", "4c", 0, 0.544, 0.25], ["Te", "4c", 0, 0.9379, 0.25], ["Te", "8f", 0, 0.3717, 0.5445]], "relaxed_in": "r²SCAN+rVV10", "starting_structure": "a calculated one, made by putting other elements into a structure from the Materials Project or the Crystallography Open Database and relaxing it with the learned potential PET-OMat"}, "ground_state": {"method": "r²SCAN+rVV10", "program": "our DFT code", "energy_above_hull_meV_per_atom": 0, "magnetic_order": "none"}, "run_times": {"this_property": ["Our DFT code, r²SCAN+rVV10 single point with Bader charges (12 atoms, 96 k-points): 25 s on 4 vCPUs (AMD EPYC)."]}}